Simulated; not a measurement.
{"formula": "I", "space_group": "Cmce", "property": "the gap, split-off energies, and Rashba and valley splittings of an insulator", "method": {"name": "a study of the band edges with spin–orbit coupling, starting from the crystal as relaxed in r²SCAN+rVV10", "program": "dft", "settings": {"functional": "r2SCAN"}, "run_in": "r²SCAN with spin–orbit coupling", "as_run": ["The DFT code calculated the crystal again in r²SCAN with spin–orbit coupling, self-consistently and with no atom moved."], "in_general": "The DFT code finds the band edges self-consistently with spin–orbit coupling, on the ground state's structure. A Rashba or other linear coefficient is half the slope at which the spins' branches part, from where time reversal joins them. In r²SCAN, split-off energies lie typically 5% under the measurements in Carrier and Wei (arXiv:cond-mat/0403409). One giant Rashba splitting matches Sakano's photoemission (arXiv:1205.3005). The gaps are too narrow. The DFT code gives the levels and spins. Our own scripts take their differences and slopes, and take the crystal field out of a split-off energy by Hopfield's model."}, "notes": ["The DFT code calculated the crystal again in r²SCAN with spin–orbit coupling, self-consistently and with no atom moved.", "The crystal has an inversion, which with time reversal keeps every level twofold, so no band's spins are split."], "values": {"band_gap_with_spin–orbit_coupling_in_r²SCAN_in_eV": 0.94, "split-off_energy_of_the_valence_edge_in_r²SCAN_in_eV": null, "spin_splitting_at_the_valence_edge_in_r²SCAN_in_meV": 0, "linear_coefficient_of_the_valence_edge's_spin_splitting_in_r²SCAN_in_eV_Å": 0, "share_of_Rashba's_pattern_in_the_valence_edge's_spins_in_r²SCAN_in_%": 0, "share_of_the_valence_edge's_spins_on_one_axis_in_r²SCAN_in_%": null, "overall_share_of_the_valence_edge's_spins_on_one_axis_in_r²SCAN_in_%": null, "split-off_energy_of_the_conduction_edge_in_r²SCAN_in_eV": null, "spin_splitting_at_the_conduction_edge_in_r²SCAN_in_meV": 0, "linear_coefficient_of_the_conduction_edge's_spin_splitting_in_r²SCAN_in_eV_Å": 0, "share_of_Rashba's_pattern_in_the_conduction_edge's_spins_in_r²SCAN_in_%": 0, "share_of_the_conduction_edge's_spins_on_one_axis_in_r²SCAN_in_%": null, "overall_share_of_the_conduction_edge's_spins_on_one_axis_in_r²SCAN_in_%": null, "valley_splitting_of_the_valence_edge_in_r²SCAN_in_meV": 0}, "structure": {"cell": {"a": 7.337, "b": 4.545, "c": 9.757}, "sites": [["I", "8f", 0, 0.1622, 0.1207]], "relaxed_in": "r²SCAN+rVV10", "starting_structure": "a measured one from the Crystallography Open Database"}, "notes_on_the_results": {"notes": ["Band gap with the coupling: 0.94 eV, indirect, from the zone-boundary point k = (0.5, 0.5, 0.5) to a point near k = (1, 0.07, 0), against 1.15 eV without it. Here k is in the reciprocal axes of the conventional cell.", "Without the coupling, neither edge is a threefold level that lies clear of the other bands, so no split-off energy is given."]}, "run_times": {"this_calculation": ["r²SCAN single point, 2 runs (4 atoms): 3 s (60 k-points) and 11 s (252 k-points) on 4 vCPUs.", "r²SCAN single point with band energies, 6 runs (4 atoms, 60 k-points): from 4 s (bands at 14 k-points) to 10 s (bands at 77 k-points) on 4 vCPUs (Intel Xeon), summing to 37 s.", "r²SCAN+SOC single point with band energies (4 atoms, 60 k-points, with a search for the band edges over many further k-points): 98 s on 16 vCPUs (AMD EPYC).", "Together these used 30 vCPU-minutes."]}}